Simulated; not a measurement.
{"formula": "YAu3Ga2", "space_group": "C2/m", "property": "Mössbauer parameters", "of": {"nucleus": "197Au"}, "method": {"name": "r²SCAN", "program": "dft", "known_error": "Those of linear gold(I) were 11 to 38% too small, and those of square-planar gold(III) up to 1.9 mm/s off, most of all where the measured one is near zero."}, "notes": ["Spin–orbit coupling is left out, which can move the gradients at and beside Au. In our tests it moved some heavy elements' by next to nothing, and Bi's in Bi₂Se₃ by over half.", "Where the asymmetry is near 1, the signs and Vzz's axis say little.", "The line was fitted to shifts from −1.47 to +2.45 mm/s, so one outside that range may be further off."], "structure": {"cell": {"a": 16.918, "b": 4.18, "c": 10.31, "beta": 107.42}, "sites": [["Y", "2a", 0, 0, 0], ["Y", "4i", 0.1514, 0, 0.6905], ["Au", "2d", 0, 0.5, 0.5], ["Au", "4i", 0.0429, 0, 0.3303], ["Au", "4i", 0.2226, 0, 0.3785], ["Au", "4i", 0.3276, 0, 0.0491], ["Au", "4i", 0.3869, 0, 0.8228], ["Ga", "4i", 0.2002, 0, 0.1243], ["Ga", "4i", 0.3609, 0, 0.5515], ["Ga", "4i", 0.4651, 0, 0.2249]], "relaxed_in": "r²SCAN", "starting_structure": "a calculated one from the Alexandria database"}, "values": {"sites": {"Au1": {"isomer_shift_mm_per_s": null, "quadrupole_splitting_mm_per_s": 1.06, "Vzz_1e21_V_per_m2": 9.73, "asymmetry": 0.43, "Vzz_axis": "along b"}, "Au2": {"isomer_shift_mm_per_s": null, "quadrupole_splitting_mm_per_s": 1.05, "Vzz_1e21_V_per_m2": 9.66, "asymmetry": 0.36, "Vzz_axis": "at 84° to its shortest bond (to Ga)"}, "Au3": {"isomer_shift_mm_per_s": null, "quadrupole_splitting_mm_per_s": -1.29, "Vzz_1e21_V_per_m2": -11.7, "asymmetry": 0.46, "Vzz_axis": "at 56° to its shortest bond (to Ga)"}, "Au4": {"isomer_shift_mm_per_s": null, "quadrupole_splitting_mm_per_s": -1.87, "Vzz_1e21_V_per_m2": -15.7, "asymmetry": 0.9, "Vzz_axis": "at 70° to its shortest bond (to Ga)"}, "Au5": {"isomer_shift_mm_per_s": null, "quadrupole_splitting_mm_per_s": -1.46, "Vzz_1e21_V_per_m2": -13.7, "asymmetry": 0.11, "Vzz_axis": "at 26° to its shortest bond (to Ga)"}}}, "ground_state": {"method": "r²SCAN", "program": "dft", "energy_above_hull_meV_per_atom": 19, "magnetic_order": "none"}, "notes_on_the_results": {"notes": ["The parameters are for atoms at rest. Velocities are for the γ ray of 77.3 keV. The splitting has the sign of eQVzz, for the ground level's tabulated quadrupole moment Q of +547 mb (Stone, IAEA, INDC(NDS)-0833, 2021). A site's number counts its element's sites in the structure's order.", "At Au1 the isomer shift comes out as +2.12 mm/s.", "At Au2 the isomer shift comes out as +2.55 mm/s.", "At Au3 the isomer shift comes out as +3.23 mm/s.", "At Au4 the isomer shift comes out as +3.12 mm/s.", "At Au5 the isomer shift comes out as +2.99 mm/s.", "By Löwdin's projections in the DFT code, Au3's d orbitals hold 9.60 electrons, and dxy + dx²−y² − (dxz + dyz)/2 − dz² is +0.02, with z along the axis of Vzz; Au4's d orbitals hold 9.59 electrons, and dxy + dx²−y² − (dxz + dyz)/2 − dz² is +0.03, with z along the axis of Vzz; Au5's d orbitals hold 9.60 electrons, and dxy + dx²−y² − (dxz + dyz)/2 − dz² is +0.02, with z along the axis of Vzz. These counts move charge from anions to cations, so they compare only between sites with like neighbours, and to about 0.03 electron. A positive imbalance makes Vzz more positive, but uneven p orbitals, which aren't counted, often outweigh it.", "The isomer shift is against a source in Pt, from the density at the nucleus by a straight line that is fitted to the measured shifts of 12 sites. It misses those by nearly a fifth of their range, so the shift isn't given as a value.", "The remaining notes are on the crystal's structure and ground state.", "Another structure of this formula, one from Alexandria in space group C2/m too but with its atoms arranged differently, lies 11 meV per atom below the crystal."]}, "run_times": {"this_property": ["r²SCAN single point with electric field gradients (18 atoms, 648 k-points): 94 s on 16 vCPUs (Intel Xeon).", "r²SCAN single point with electric field gradients on a coarser k-mesh as a check (18 atoms, 288 k-points): 2.8 min on 4 vCPUs (Intel Xeon).", "r²SCAN single point (18 atoms, 288 k-points): 24 s on 16 vCPUs (AMD EPYC).", "Together these used 43 vCPU-minutes."]}}